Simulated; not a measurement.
{"formula": "Ti8NbBi2", "space_group": "C2/m", "property": "magnetic ground state among collinear orders", "method": {"name": "r²SCAN", "program": "dft", "known_error": "On metals with no moment on V to Ni or in an f shell in our tests, it told rightly whether a magnet has a net moment or is an antiferromagnet in 4 of 7, gave moments to 7 of 18 that have no magnetic order, and made weak magnets' moments several times too large. Its competing phases and elements may have used any of our builds. Put on one zero, their energies agreed within 0.13 meV per atom in nine of ten, but about one magnetic run in fifty ended in another state."}, "notes": ["The moments are spins alone, and a site's is that within a sphere whose radius is about 0.4 of its atom's shortest bond.", "A label such as Ti1 counts that element's sites, in the structure's order.", "The values with spin–orbit coupling rest on a further run, with no atom moved and the spins started along c. All the others leave it out.", "r²SCAN can give a metal moments that are too large, or that the real one lacks, and can choose the wrong order."], "caution": "Some of these results are doubtful; see the notes after them.", "structure": {"cell": {"a": 13.765, "b": 4.779, "c": 7.429, "beta": 122.64}, "sites": [["Ti", "4i", 0.0834, 0, 0.4396], ["Ti", "4i", 0.1755, 0, 0.8866], ["Ti", "4i", 0.3731, 0, 0.8374], ["Ti", "4i", 0.4616, 0, 0.2633], ["Nb", "2a", 0, 0, 0], ["Bi", "4i", 0.2773, 0, 0.3431]], "relaxed_in": "r²SCAN", "starting_structure": "a calculated one from the Alexandria database"}, "values": {"magnetic_order": "antiferromagnetic", "kind_of_order_is_decided_in_this_method": true, "net_moment_μB_per_formula_unit": 0.0, "site_moments_μB": {"Ti1": [0.91, -0.91], "Ti2": [0.94, -0.94], "Ti3": [0.82, -0.82], "Ti4": [0.55, -0.55]}, "with_spin_orbit": {"sizes_of_spin_moments_μB": {"Ti": {"from": 0.55, "to": 0.95}}}, "without_it_on_the_same_k_points": {"sizes_of_spin_moments_μB": {"Ti": {"from": 0.55, "to": 0.94}}}, "list_of_orders": [{"order": "the ground state's order (spins opposed in none of the Ti3–Ti4 pairs at 2.71 Å, all at 2.75 Å, none of the Ti1–Ti4 pairs at 2.80 Å, none of the Ti1–Ti2 pairs at 2.85 Å and all of the Ti1–Ti1 pairs at 2.88 Å)", "energy_meV_per_magnetic_atom": -41}, {"order": "spins opposed in none of the Ti3–Ti4 pairs at 2.71 Å, all at 2.75 Å, none of the Ti1–Ti4 pairs at 2.80 Å, half of the Ti1–Ti2 pairs at 2.85 Å and all of the Ti1–Ti1 pairs at 2.88 Å (0.3 to 0.9 μB on Ti)", "energy_meV_per_magnetic_atom": -8.3}, {"order": "spins opposed in none of the Ti1–Ti2 pairs at 2.85 Å and all of the Ti1–Ti1 pairs at 2.88 Å (0.7 μB on only 3/4 of the Ti)", "energy_meV_per_magnetic_atom": -6.6}, {"order": "parallel spins (0.2 to 0.6 μB on only 3/4 of the Ti)", "energy_meV_per_magnetic_atom": 0}]}, "ground_state": {"method": "r²SCAN", "program": "dft", "energy_above_hull_meV_per_atom": 0}, "notes_on_the_results": {"notes": ["By their coarse meshes of k-points, the list's energies can be several meV off.", "The crystal's relaxation moved far from the starting structure.", "Spins are parallel out to 2.71 Å, and opposed in all of the Ti3–Ti4 pairs at 2.75 Å and in none of the Ti1–Ti4 pairs at 2.80 Å.", "This is the lowest state found from 42 collinear starts. The list's distances and energies, per Ti, are from rougher runs with fewer k-points, on one structure close to the final one. With the two compared states relaxed and with the full k-points, this state lies 33 meV per Ti below the state that parallel spins led to. Some spins of a parallel start turned over by themselves, so there is no relaxed parallel state to compare with. The list leaves out further states, from +0.4 up."]}}